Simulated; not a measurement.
{"formula": "CaB6", "space_group": "Pm-3m", "property": "relaxed structure and ground state", "method": {"name": "revPBE", "program": "dft", "in_general": "The crystal is relaxed with density functional theory in a plane-wave PAW code, using revPBE, a GGA functional, with spin. DFT starts from a learned potential's guess (PET-MAD or PET-OMat) where that lies near the starting structure, and from the starting structure too where the guess goes far. A few collinear magnetic orders are tried wherever a moment survives, and the relaxation keeps the starting symmetry unless such an order lowers it. All this is at 0 K, for perfectly ordered crystals, without zero-point energy, spin–orbit coupling, a Hubbard U or long-range dispersion forces."}, "structure": {"cell": {"a": 4.172}, "sites": [["Ca", "1a", 0, 0, 0], ["B", "6f", 0.202, 0.5, 0.5]], "relaxed_in": "revPBE", "starting_structure": "a measured one from the Crystallography Open Database", "before_relaxation": {"space_group": "Pm-3m", "cell": {"a": 4.15}, "sites": [["Ca", "1a", 0, 0, 0], ["B", "6f", 0.2, 0.5, 0.5]]}}, "values": {"volume_Å3_per_atom": 10.37, "density_g_per_cm3": 2.4, "formation_energy_eV_per_atom": -0.409, "band_gap_eV": 0.0, "magnetic_order": "none"}, "measured": ["Measured at an unlisted temperature: a = 4.150 Å (Zeitschrift für Physikalische Chemie, Abteilung B: Chemie der Elementarprozesse, Aufbau der Materie 19, 314, 1932; COD 1010302). Cells that old were often given in kX units, and so may be 0.2% too short. The relaxed volume is 1.6% larger. In the measured cell, the relaxed fractional coordinates put every atom within 0.01 Å of its measured place."], "notes_on_the_results": {"notes": ["Relaxed CaB₆: space group Pm-3m, 7 atoms in the primitive cell, 10.37 Å³ per atom, 2.40 g/cm³", "Neighbours: Ca has 24 B at 3.07 Å. B has 5 B (1 at 1.69 and 4 at 1.76 Å) and 4 Ca at 3.07 Å.", "Formation energy: −0.409 eV per atom, from fcc Ca (space group Fm-3m) and α-rhombohedral B (space group R-3m).", "Magnetism: no moments survive from a start with parallel spins.", "Band gap (revPBE): none, or under 0.05 eV, as the valence and conduction bands touch or nearly do. The density of states at the Fermi level, averaged over about 0.1 eV, is under 0.02 per eV per atom."]}, "run_times": {"this_calculation": ["revPBE single point, 3 runs (7 atoms): from 3 s (128 k-points, spin-polarised) to 4 s (256 k-points, spin-polarised, light settings) on 4 vCPUs (Intel Xeon), summing to 10 s.", "revPBE relaxation, 3 runs (7 atoms): from 3 s (500 k-points, 5 steps) to 4 s (256 k-points, 6 steps) on 4 vCPUs, summing to 10 s.", "revPBE single point with band energies, 4 runs (7 atoms, 500 k-points): from 3 s (bands at 18 k-points) to 7 s (bands at 340 k-points) on 4 vCPUs (Intel Xeon), summing to 19 s.", "Together these used 2.6 vCPU-minutes."]}}